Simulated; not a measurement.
{"formula": "LiSrAlF6", "space_group": "P-31c", "property": "relaxed structure and ground state", "method": {"name": "r²SCAN+D4", "program": "dft", "in_general": "The crystal is relaxed with density functional theory in a plane-wave PAW code, using r²SCAN+D4, with spin. That is r²SCAN, a meta-GGA functional, with the D4 correction for dispersion forces. DFT starts from a learned potential's guess (PET-MAD or PET-OMat) where that lies near the starting structure, and from the starting structure too where the guess goes far. A few collinear magnetic orders are tried wherever a moment survives, and the relaxation keeps the starting symmetry unless such an order lowers it. All this is at 0 K, for perfectly ordered crystals, without zero-point energy, spin–orbit coupling or a Hubbard U. D4 adds an attraction between pairs of atoms, whose strength goes by their elements, their numbers of neighbours and their estimated charges, and a term for triples. For many elements the pairs' strength can change abruptly with the number of neighbours, which put steps of up to 40 meV per atom in the energies of their measured crystals as we scaled the cells. Such steps turned up with Be, Na, Mg, K, Ca, Cr, Mn, Fe, Co, Ni, Rb, Sr, Tc, Ru, Pd, In, Sn, Cs, Ba, Eu, Re, Os, Tl and Pb, though seldom with some of them. Smaller ones, of up to about 7 meV per atom, also turned up with some of the other elements, most often Mo and W."}, "notes": ["The dispersion term of r²SCAN+D4 can change abruptly with an atom's number of neighbours. As we scaled measured crystals' cells, this put steps of up to 14 meV per atom in the energies of some with Sr. We didn't check this crystal or its elements' references for such a step. One could make its cell and energy wrong."], "values": {"volume_Å3_per_atom": 12.59, "density_g_per_cm3": 3.45, "formation_energy_eV_per_atom": -3.886, "band_gap_eV": 8.4, "least_direct_gap_eV": 8.43, "magnetic_order": "none"}, "structure": {"cell": {"a": 5.047, "c": 10.269}, "sites": [["Li", "2c", "1/3", "2/3", 0.25], ["Sr", "2b", 0, 0, 0], ["Al", "2d", "2/3", "1/3", 0.25], ["F", "12i", 0.0284, 0.3861, 0.6489]], "relaxed_in": "r²SCAN+D4", "starting_structure": "a calculated one from the Materials Project", "before_relaxation": {"space_group": "P-31c", "cell": {"a": 5.04, "c": 10.247}, "sites": [["Li", "2c", "1/3", "2/3", 0.25], ["Sr", "2b", 0, 0, 0], ["Al", "2d", "2/3", "1/3", 0.25], ["F", "12i", 0.0279, 0.3861, 0.649]]}}, "notes_on_the_results": {"notes": ["Relaxed LiSrAlF₆: space group P-31c, 18 atoms in the primitive cell, 12.59 Å³ per atom, 3.45 g/cm³", "Neighbours: Li has 6 F at 2.00 Å [LiF₆ octahedron, angles 75 to 95°]. Sr has 6 F at 2.42 Å [SrF₆ octahedron, angles 84 to 96°]. Al has 6 F at 1.81 Å [AlF₆ octahedron, angles 85 to 95°]. F has 1 Al at 1.81 Å, 1 Li at 2.00 Å and 1 Sr at 2.42 Å. The shortest Li–Al distance is 2.91 Å, Li–Sr 3.88 Å and Sr–Al 3.88 Å.", "Formation energy: −3.886 eV per atom, from bcc Li (space group Im-3m), fcc Sr (space group Fm-3m, ferromagnetic in r²SCAN+D4, unlike the real metal; the moments lower it by about 8 meV per atom), fcc Al (space group Fm-3m) and F₂ molecules.", "Magnetism: no moments survive from a start with parallel spins.", "Band gap (r²SCAN+D4): 8.40 eV, indirect, from a point near k = (0.21, 0.21, 0.41) to Γ. The least direct gap is 8.43 eV, at Γ. Here k is in the reciprocal axes of the conventional cell."]}, "run_times": {"this_calculation": ["r²SCAN+D4 single point, 2 runs (18 atoms): 27 s (48 k-points, spin-polarised) and 36 s (256 k-points) on 4 vCPUs (Intel Xeon).", "r²SCAN+D4 relaxation (18 atoms, 48 k-points, 5 steps): 25 s on 4 vCPUs (Intel Xeon).", "r²SCAN+D4 single point with band energies, 3 runs (18 atoms, 48 k-points): from 13 s (bands at 21 k-points) to 29 s (bands at 35 k-points) on 4 vCPUs (Intel Xeon), summing to 56 s.", "Together these used 9.6 vCPU-minutes."]}}